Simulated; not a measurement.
{"formula": "NiO", "space_group": "Fm-3m", "property": "the electronic and static permittivities, Born charges and optical vibrations at Γ", "method": {"name": "the dielectric response, starting from the crystal as relaxed in revPBE+D3", "program": "our DFT code", "run_in": "revPBE+D3", "as_run": ["Our DFT code calculated the response to a field and the vibrations at Γ by perturbation theory in revPBE+D3, for the relaxed crystal, in its magnetic order and averaged over that order's domains."], "by_quantity": ["birefringence: revPBE+D3, of the electrons alone, at long wavelengths; in size", "refractive index: revPBE+D3, of the electrons alone, at long wavelengths"], "in_general": "Perturbation theory gives the electronic permittivity and, except in most magnets, the Born charges. Where it can't take the ground state's functional, another stands in. Harmonic vibrations give the ions' part. Against measurements, r²SCAN's electronic permittivity was typically 5% off (HSE06's 2%), at worst 31% high or 66% low, and the top frequency 3%. Across 120 crystals, r²SCAN's static permittivity was typically 4% off below 20, and 21% above. Our DFT code gives the electrons' response and force constants. A repeat uses VASP. Our own scripts take slopes where runs give only forces or Berry phases, impose symmetry and sum rules, find the modes, and apply Gonze and Lee's formulas.", "caveats": ["In our tests r²SCAN's ε∞ was 7% above measurement in GaAs, but 29% in Cu₂O, whose band edge has d states."]}, "notes": ["Our DFT code calculated the response to a field and the vibrations at Γ by perturbation theory in revPBE+D3, for the relaxed crystal, in its magnetic order and averaged over that order's domains."], "caution": "Some of these results are doubtful; see the notes after them.", "values": {"electronic_permittivity": 15.94, "static_permittivity": 25.7, "refractive_index": 3.993, "birefringence": 0, "lowest_optical_vibration_at_Γ_in_cm⁻¹": 347, "highest_vibration_at_Γ_without_the_longitudinal_shift_in_cm⁻¹": 347, "highest_vibration_at_Γ_with_the_longitudinal_shift_in_cm⁻¹": 441}, "structure": {"cell": {"a": 4.178}, "sites": [["Ni", "4a", 0, 0, 0], ["O", "4b", 0.5, 0.5, 0.5]], "relaxed_in": "revPBE+D3", "starting_structure": "a measured one from the Crystallography Open Database"}, "notes_on_the_results": {"notes": ["Electronic permittivity ε∞, with the ions held: 15.94. Well below the gap and above the vibrations, the mean gives a refractive index of 3.993. In revPBE+D3, whose gaps are usually too narrow, the least direct gap is only 1.19 eV, so the index and the figures that follow from it may be too large. In our tests r²SCAN's ε∞ was 7% above measurement in GaAs, but 29% in Cu₂O, whose band edge has d states.", "Born charges in e, as means over directions: Ni +2.34, O −2.34.", "Static permittivity, with the ions free and the cell held: 25.7. The ions' part comes from the vibration at 347 cm⁻¹, whose kinetic energy is 79% O and 21% Ni.", "Optical vibrations at Γ, without the longitudinal shift, in cm⁻¹: 347* (×3). Those marked * are infrared-active. With the field that a long polar wave brings, the highest frequency in any direction is 441 cm⁻¹."], "on_the_method": {"caveats": ["In revPBE+D3, whose gaps are usually too narrow, the least direct gap is only 1.19 eV, so the index and the figures that follow from it may be too large.", "D3's coefficients change steeply with this crystal's size, which may have given it a false cell, energy, modulus or magnetic order."]}}, "run_times": {"this_calculation": ["Our DFT code, revPBE+D3 DFPT Γ-point phonons, permittivity and Born charges with their ground state (4 atoms, 784 k-points, 784-point k-mesh for the field's response in a reduced basis, spin-polarised): 2.8 min on 16 vCPUs (Intel Xeon)."]}}